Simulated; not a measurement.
{"formula": "CaEu2B10O19", "space_group": "C2", "property": "magnetic ordering temperature, exchange couplings and magnons", "method": {"name": "r²SCAN+U (U = 5.4 eV on Eu) linear response, with a classical Monte Carlo", "program": "The DFT code and UppASD 6.0.2", "known_error": "Our tests had too few crystals with such spins to give its error."}, "notes": ["These values belong to the calculated collinear order, which may well not be the real one, and another order would have others.", "The spins are turned slightly, with all the electrons free to relax, and the energy is mapped on E = −Σ J e·e over pairs of unit vectors, so a positive J favours parallel spins.", "The response is on a k-mesh of 64 points, with 332 empty bands and a smearing of 0.05 eV.", "The Curie–Weiss temperature is much rougher than an ordering temperature, and can have the wrong sign where couplings compete.", "With the same couplings, quantum spins S would have mean-field and Curie–Weiss temperatures (S + 1)/S times as large as these classical ones.", "The model leaves out the spins' dipolar energy, which matters where they order at a few kelvin.", "With a U the couplings and magnons may still be too strong. Classical spins order too low, which can hide that in the temperature.", "The remaining notes are on the crystal's structure and ground state.", "r²SCAN puts Eu's filled 4f levels too high, which narrows the gap of a compound of divalent Eu or closes it, and its volume can be 5% too small. It also binds trivalent Eu too weakly, by about 0.6 eV for each Eu atom beyond its usual error, in our test against measurement.", "Beside the open 4f shell of trivalent Ce, Eu or Yb, the gap in r²SCAN usually opens at the 4f levels, and was 4 to 8 times too narrow in our tests on five oxides.", "r²SCAN can choose the wrong magnetic order, or give one to a crystal that really has none."], "caution": "Some of these results are doubtful; see the notes after them.", "structure": {"cell": {"a": 10.896, "b": 6.51, "c": 9.016, "beta": 91.77}, "sites": [["Ca", "2a", 0, 0.0059, 0], ["Eu", "4c", 0.1577, 0.182, 0.6434], ["B", "4c", 0.0424, 0.5114, 0.3416], ["B", "4c", 0.0726, 0.8811, 0.3745], ["B", "4c", 0.1109, 0.7502, 0.7708], ["B", "4c", 0.1768, 0.2029, 0.2952], ["B", "4c", 0.2336, 0.2119, 0.0271], ["O", "2b", 0, 0.9555, 0.5], ["O", "4c", 0.0106, 0.899, 0.7549], ["O", "4c", 0.0735, 0.31, 0.3715], ["O", "4c", 0.0701, 0.5422, 0.7211], ["O", "4c", 0.1178, 0.6663, 0.3884], ["O", "4c", 0.147, 0.1897, 0.1363], ["O", "4c", 0.1455, 0.7438, 0.9297], ["O", "4c", 0.1842, 0.0021, 0.3678], ["O", "4c", 0.1936, 0.1941, 0.8853], ["O", "4c", 0.212, 0.8205, 0.6812]], "relaxed_in": "r²SCAN", "starting_structure": "a guess, made by putting other elements into another crystal's structure, and relaxing or resizing it with learned potentials"}, "values": {"curie_temperature_K": null}, "ground_state": {"method": "r²SCAN", "program": "dft", "energy_above_hull_meV_per_atom": 3, "magnetic_order": "ferromagnetic", "kind_of_order_is_decided_in_this_method": false}, "notes_on_the_results": {"notes": ["None of the figures below is given as a value, since its Eu has the moment of the trivalent ion, whose real orbital moment cancels its spin, so that the real crystal may lack the model's spins on Eu.", "In this calculation it is an insulator. Its spins are Eu 6.00 μB, with what they induce around them.", "The chief couplings in meV, each with the first atom's number of such neighbours: Eu–Eu +0.11 (1 at 4.24 Å), +0.04 (2 at 4.65 Å).", "All of one atom's couplings add up to: Eu +0.22 meV. The model fades them out between 7 and 14 Å, and each sum is of the faded ones, though the chief couplings are given whole.", "In the model this order is stable against every small turn, so no spiral, canting or other order lies lower.", "In a classical Monte Carlo (UppASD) it orders at 0.33 K, against 0.84 K in mean field. In one direction its order has next to no stiffness, since its layers or chains are hardly coupled or since couplings cancel, and a lone layer or chain of such spins never quite orders. So the Monte Carlo's figure is only an estimate: the temperature at which the order spreads across the finite sample that was simulated, or across one of its layers. Whether and where the real crystal orders would depend on its anisotropy and on quantum fluctuations, which are left out. The Curie–Weiss temperature is +0.84 K for these classical spins.", "Magnons, by UppASD's linear spin-wave theory without anisotropy: their band is 0.13 meV wide, and the long waves' energy doesn't go as the square of their wavevector, so no stiffness is given for them.", "In our tests this response put near neighbours' couplings up to about 4 meV too far in favour of the order that it started from. With couplings as weak as these, that can decide whether the order is stable, and raise its temperature and its magnons' energies and speeds.", "The remaining notes are on the crystal's structure and ground state.", "Its Eu has a moment of about 6 μB, which marks it as trivalent, or nearly so. The real trivalent ion has no moment in its ground state, since its orbital moment, which is left out here, cancels its spin. r²SCAN also puts its one empty majority-spin 4f level at or just above the Fermi level, which closes any real gap or makes it far too narrow.", "The magnetic order is undecided, since the lowest states are too close to rank with confidence.", "The gap depends on the order: in r²SCAN and on the same k-points, another state, with opposed spins and no net moment, has a gap that is 0.07 eV wider."]}, "run_times": {"this_property": ["r²SCAN+U single point (32 atoms, 48 k-points, spin-polarised, light settings): 23 s on 16 vCPUs (Intel Xeon).", "r²SCAN+U single point with exchange couplings (32 atoms, 64 k-points, spin-polarised): 11 min on 32 vCPUs (Intel Xeon).", "UppASD, classical Heisenberg Monte Carlo temperature scan with the model's ground state and spin waves (2 spins and 70 couplings per cell, supercells of some thousands of spins): 39 s on 16 vCPUs (AMD EPYC).", "Together these used 6.2 vCPU-hours."]}}